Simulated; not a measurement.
{"formula": "Hf2Zn3Al", "space_group": "P6_3/mmc", "property": "relaxed structure and formation energy", "method": {"name": "r²SCAN", "program": "dft", "known_error": "On alloys and other crystals with few anions or none in our tests, it missed measured formation enthalpies by 0.05 eV per atom and volumes by 1.5% on average. Its competing phases and elements may have used any of our builds. Put on one zero, their energies agreed within 0.13 meV per atom in nine of ten, but about one magnetic run in fifty ended in another state."}, "notes": ["A learned potential took the relaxation's first steps, and DFT finished it. No distortion of lower symmetry was looked for, except any that an order of spins or orbitals brings, so the crystal may be unstable against one.", "The values with spin–orbit coupling rest on a further run, with no atom moved and the spins started along c. All the others leave it out.", "The hull is built from a list of measured and predicted phases of these elements, in the same method. Most of those were relaxed by a learned potential and then loosely by DFT, which in a few left the potential's cell as it was.", "In our tests the cohesive energies of 22 transition metals missed by 0.4 eV per atom on average, and a compound carries its elements' errors in proportion.", "The states at the Fermi level are averaged over about 0.1 eV.", "The formation energy is relative to hcp Hf, hcp Zn and fcc Al.", "r²SCAN can give a metal moments that are too large, or that the real one lacks, and can choose the wrong order."], "caution": "Some of these results are doubtful; see the notes after them.", "structure": {"cell": {"a": 5.202, "c": 8.351}, "sites": [["Hf", "4f", "1/3", "2/3", 0.0654], ["Zn", "6h", 0.8267, 0.6534, 0.25], ["Al", "2a", 0, 0, 0]], "relaxed_in": "r²SCAN", "before_relaxation": {"source": "a calculated one from the Open Quantum Materials Database", "space_group": "P6_3/mmc", "cell": {"a": 5.231, "c": 8.414}, "sites": [["Hf", "4f", "1/3", "2/3", 0.0658], ["Zn", "6h", 0.8267, 0.6534, 0.25], ["Al", "2a", 0, 0, 0]]}}, "values": {"formation_energy_eV_per_atom": -0.361, "energy_above_hull_meV_per_atom": 1, "cohesive_energy_eV_per_atom": 3.82, "band_gap_eV": 0.0, "states_at_fermi_level_per_eV_per_atom": 0.5, "unenhanced_sommerfeld_coefficient_mJ_per_K2_per_mol_of_atoms": 1.17, "density_g_per_cm3": 9.85, "volume_Å3_per_atom": 16.31, "magnetic_order": "ferromagnetic", "kind_of_order_is_decided_in_this_method": false, "net_moment_μB_per_formula_unit": 1.58, "formation_energy_with_spin_orbit_eV_per_atom": -0.36, "band_gap_with_spin_orbit_eV": 0.0, "states_at_fermi_level_with_spin_orbit_per_eV_per_atom": 0.5, "dimensions_of_bonding": 3, "is_polar": false, "nearest_neighbours_Å": {"Zn–Zn": 2.5, "Zn–Al": 2.61, "Hf–Zn": 3.0}, "neighbours": {"Hf": "9 Zn (3 at 3.00 and 6 at 3.02 Å), 3 Al at 3.05 Å and 4 Hf (1 at 3.08 and 3 at 3.20 Å)", "Zn": "4 Zn (2 at 2.50 and 2 at 2.70 Å), 2 Al at 2.61 Å and 6 Hf (2 at 3.00 and 4 at 3.02 Å) [icosahedron]", "Al": "6 Zn at 2.61 Å and 6 Hf at 3.05 Å [icosahedron]"}, "lowest_mixture_of_other_formulas": [{"formula": "HfZn2", "space_group": "Fd-3m", "share_of_atoms": 0.5, "formation_energy_eV_per_atom": -0.288, "structure_is_from": "the Materials Project"}, {"formula": "HfZnAl", "space_group": "Imma", "share_of_atoms": 0.5, "formation_energy_eV_per_atom": -0.435, "structure_is_from": "the Materials Project"}], "energy_above_that_mixture_meV_per_atom": 1}, "notes_on_the_results": {"notes": ["Another structure of this formula, one from Alexandria in space group Pmm2, lies 5 meV per atom above the crystal, which counts as a tie, and its volume is about 2% larger.", "The magnetic order is undecided, since the lowest states are too close to rank with confidence."]}, "run_times": {"relaxation_and_ground_state": ["The learned potential PET-MAD, first guess at the structure, which DFT may not use (12 atoms): 13 s on 4 vCPUs (AMD EPYC).", "r²SCAN single point, 4 runs (12 atoms): from 8 s (320 k-points, light settings) to 19 s (320 k-points, spin-polarised, light settings) on 4 vCPUs, summing to 59 s.", "r²SCAN single point, 10 runs (spin-polarised): from 12 s (12 atoms, 600 k-points) to 3.4 min (48 atoms, 216 k-points) on 16 vCPUs, summing to 8.4 min.", "r²SCAN relaxation, 4 runs (spin-polarised): from 15 s (12 atoms, 245 k-points, 5 steps) to 1.9 min (24 atoms, 90 k-points, 5 steps) on 16 vCPUs (Intel Xeon), summing to 4.8 min.", "r²SCAN single point (12 atoms, 320 k-points, spin-polarised, light settings): 91 s on 4 vCPUs (AMD EPYC).", "r²SCAN single point with band energies (12 atoms, 864 k-points, bands at 125 k-points, spin-polarised): 19 s on 16 vCPUs (AMD EPYC).", "r²SCAN single point with density of states (12 atoms, 144 k-points, 1,152-point k-mesh for the density of states, spin-polarised): 11 s on 16 vCPUs (AMD EPYC).", "r²SCAN+SOC single point with density of states (12 atoms, 144 k-points, 1,152-point k-mesh for the density of states): 39 s on 16 vCPUs (AMD EPYC).", "Together these used 4.0 vCPU-hours."]}}